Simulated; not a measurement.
{"formula": "AuAlSn", "space_group": "P4/nmm", "property": "relaxed structure and formation energy", "method": {"name": "r²SCAN", "program": "our DFT code", "known_error": "On alloys and other crystals with few anions or none in our tests, it missed measured formation enthalpies by 0.05 eV per atom and volumes by 1.5% on average. Its competing phases and elements may have used any of our builds. Put on one zero, their energies agreed within 0.13 meV per atom in nine of ten, but about one magnetic run in fifty ended in another state."}, "notes": ["A learned potential took the relaxation's first steps, and DFT finished it. No distortion of lower symmetry was looked for, except any that an order of spins or orbitals brings, so the crystal may be unstable against one.", "The values with spin–orbit coupling rest on a further run, with no atom moved. All the others leave it out. In our tests on six compounds, our DFT code and VASP differed by 0.01 eV per atom on average in the coupling's effect on the formation energy.", "The hull is built from a list of measured and predicted phases of these elements, in the same method. Most of those were relaxed by a learned potential and then loosely by DFT, which in a few left the potential's cell as it was.", "In our tests the cohesive energies of 22 transition metals missed by 0.4 eV per atom on average, and a compound carries its elements' errors in proportion.", "The states at the Fermi level are averaged over about 0.1 eV.", "The formation energy is relative to fcc Au, fcc Al and grey Sn.", "Our list of phases has no other structure of this formula, so none was compared.", "r²SCAN puts grey tin, the reference for Sn, about 0.1 eV per atom too far below white tin, the metal (against the real difference in Mehl et al., arXiv:2010.07168). So a metal's formation energy can be about 0.1 eV too high for each Sn atom, as our fit to measured intermetallics also finds, with a wide scatter. That changes its energy above the hull only where elemental Sn is a competing phase."], "structure": {"origin_choice": 2, "cell": {"a": 4.142, "c": 7.02}, "sites": [["Au", "2c", 0.25, 0.25, 0.2262], ["Al", "2a", 0.75, 0.25, 0], ["Sn", "2c", 0.25, 0.25, 0.6334]], "relaxed_in": "r²SCAN", "before_relaxation": {"source": "a calculated one from the Alexandria database", "space_group": "P4/nmm", "origin_choice": 2, "cell": {"a": 4.188, "c": 7.073}, "sites": [["Au", "2c", 0.25, 0.25, 0.2257], ["Al", "2a", 0.75, 0.25, 0], ["Sn", "2c", 0.25, 0.25, 0.6348]]}}, "values": {"formation_energy_eV_per_atom": -0.179, "energy_above_hull_meV_per_atom": 110, "cohesive_energy_eV_per_atom": 3.6, "band_gap_eV": 0.0, "states_at_fermi_level_per_eV_per_atom": 0.29, "unenhanced_sommerfeld_coefficient_mJ_per_K2_per_mol_of_atoms": 0.69, "density_g_per_cm3": 9.45, "volume_Å3_per_atom": 20.08, "magnetic_order": "none", "formation_energy_with_spin_orbit_eV_per_atom": -0.2, "band_gap_with_spin_orbit_eV": 0.0, "states_at_fermi_level_with_spin_orbit_per_eV_per_atom": 0.3, "dimensions_of_bonding": 3, "is_polar": false, "nearest_neighbours_Å": {"Au–Al": 2.61, "Au–Sn": 2.86}, "neighbours": {"Au": "4 Al at 2.61 Å and 5 Sn (1 at 2.86 and 4 at 3.09 Å)", "Al": "4 Au at 2.61 Å, 4 Al at 2.93 Å and 4 Sn at 3.30 Å [distorted cuboctahedron]", "Sn": "5 Au (1 at 2.86 and 4 at 3.09 Å), 4 Al at 3.30 Å and 4 Sn at 3.48 Å"}, "lowest_mixture_of_other_formulas": [{"formula": "AuAl2", "space_group": "Fm-3m", "share_of_atoms": 0.5, "formation_energy_eV_per_atom": -0.483, "structure_is_from": "the Materials Project"}, {"formula": "Au2Sn3", "space_group": "Pnma", "share_of_atoms": 0.417, "formation_energy_eV_per_atom": -0.115, "structure_is_from": "our own calculations"}, {"formula": "Sn", "share_of_atoms": 0.083}], "energy_above_that_mixture_meV_per_atom": 110}, "notes_on_the_results": {"notes": ["No lower state came from starting with parallel spins."]}, "run_times": {"relaxation_and_ground_state": ["The learned potential PET-MAD, first guess at the structure, which DFT may not use (6 atoms): 8 s on 4 vCPUs (AMD EPYC).", "Our DFT code, r²SCAN single point, 5 runs (6 atoms): from 6 s (294 k-points, light settings) to 15 s (294 k-points, spin-polarised, light settings) on 4 vCPUs (Intel Xeon), summing to 57 s.", "Our DFT code, r²SCAN relaxation (6 atoms, 300 k-points, 6 steps): 18 s on 4 vCPUs (Intel Xeon).", "Our DFT code, r²SCAN relaxation (6 atoms, 720 k-points, 6 steps): 10 s on 16 vCPUs (Intel Xeon).", "Our DFT code, r²SCAN single point with band energies (6 atoms, 384 k-points, bands at 186 k-points): 20 s on 4 vCPUs (Intel Xeon).", "Our DFT code, r²SCAN single point with density of states (6 atoms, 144 k-points, 1,152-point k-mesh for the density of states): 15 s on 4 vCPUs (Intel Xeon).", "Our DFT code, r²SCAN+SOC single point with density of states (6 atoms, 144 k-points, 1,152-point k-mesh for the density of states): 16 s on 16 vCPUs (Intel Xeon).", "Together these used 15 vCPU-minutes."]}}